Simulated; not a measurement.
{"material": "amorphous SiO₂/largely crystalline HfO₂ with an oxide layer of 50% Sc and 50% W", "family": "dipole layers between amorphous silica and largely crystalline hafnia", "design": {"dopant": "W", "codopant": "Sc", "share": 50}, "added_cations_1e14_per_cm2": {"Sc": 3.63, "W": 3.63}, "method": "Learned potentials made this structure. NEP89 quenched the two films, and PET-MAD relaxed them, and then, with every mass set to 25 u, melted the middle of the stack at 5000 K, held it at 3200 K for 4.5 ps, cooled it to 1400 K in 9 ps and then to 100 K, and relaxed it. r²SCAN at 500 eV (PAW, Γ point, dipole correction) then relaxed it for up to 12 steps, towards 0.12 eV/Å. Atoms tagged 0 stayed where the potentials put them, and those tagged 2 moved as one body. The undoped stacks' and crystalline oxides' values were calculated beforehand in the DFT code, with the same PAW files. A threshold shift is the vacuum step of a blank, which is the same stack with a layer of HfO₂, less this stack's.", "check_against_measurements": "This method missed its check: for six elements, differences between mean shifts were 0.32 V off, where 0.25 was allowed and predicting no change gives 0.44. That supports a large change's direction, and not its size. The other quantities are unchecked. Measured with Sc alone, in other stacks: −0.05 V for a whole film of its oxide, with fixed charge taken out (Adachi et al., ECS Transactions 11(4), 157, 2007). No measured shift was compared for W.", "limits": "There is no silicon channel, gate metal or fixed charge, and the layer was put at the interface by hand. The potentials have no explicit long-range electrostatics. PET-MAD's energies favour large dipoles more than r²SCAN's do, so it probably exaggerates differences between layers. The slab's free faces can set its gap. The melt's height is fixed by an assumed volume for each oxide, which the added thickness mostly repeats.", "note": "This is one small glass. Its step scatters from glass to glass by 0.6 to 1.2 V, depending on the layer, so only the mean of many is a prediction. A state's shares are as the DFT code divides it among the atoms, and another division would give other shares.", "zero_of_the_shifts": "The blank only adds HfO₂ to HfO₂, which should shift nothing, yet its vacuum step lies 0.26 ± 0.05 V from that of the stack with no layer, for an unknown cause. So the zero of these shifts is unsure by about that much, and those from the blank were mostly more negative than the measured ones. This layer's mean shift is negative from the blank and positive from the stack with no layer, so the calculation doesn't show which way it moves a threshold.", "threshold_shift_of_all_cells_V": {"mean": -0.121, "standard_error": 0.074, "cells": 128, "mean_from_the_stack_with_no_layer": 0.144}, "r2SCAN": {"vacuum_step_hafnia_less_silica_eV": -1.903, "slab_gap_eV": 2.763, "highest_filled_state_shares": {"O": 0.95, "Si": 0.03, "Hf": 0.0, "Sc": 0.03, "W": 0.0}, "lowest_empty_state_shares": {"O": 0.38, "Si": 0.0, "Hf": 0.06, "Sc": 0.02, "W": 0.54}, "threshold_shift_V": 0.259, "largest_force_left_eV_per_angstrom": 0.097, "dopants": {"Sc": {"effective_coordination_number": 4.75, "oxygen_bond_angstrom": 2.041, "share_of_its_oxygens_on_Si": 0.5, "share_of_its_oxygens_on_Hf": 0.44}, "W": {"effective_coordination_number": 4.97, "oxygen_bond_angstrom": 1.854, "share_of_its_oxygens_on_Si": 0.1, "share_of_its_oxygens_on_Hf": 0.75}}, "Si_O_Si_bridges": 43, "oxygens_on_one_Si": 10, "O_O_bonds": 0}, "structure_from_the_learned_potentials": {"cell_angstrom": [10.5, 10.5, 30.0], "elements": "O O O O O O Si Si Si O O O Si O Si Si Si Si O O O O O Si O O O Si O O Si O O O Si O O O Si O O Si O O O O O Si Si O Si O O O O O Si O O Si O Si O Si Si Si O O Si O O O O Hf Hf O Hf Hf O O Hf O O O Hf O O O O O O O Hf O Hf O O O O O Hf Hf O O O Hf Hf Hf O Hf O Hf O O O Hf O Hf O O O O O Hf O O O O O Hf O O Hf O Hf O O O Hf O O Hf Hf O O Sc Sc O O O O O W O O O O Sc O O O W O O Sc W W O O O", "tags": "11001100000011010001100001110101101101101100000100001011100001010101011112222112122221212122212121222122211211112112121221211112221211111111221211111111111111111111111111", "positions_angstrom": [[7.845, 7.793, 11.358], [3.197, 5.027, 10.649], [2.245, 6.961, 6.104], [9.739, 0.756, 5.318], [0.637, 3.536, 11.18], [7.389, 10.06, 10.046], [4.377, 3.445, 6.886], [8.325, 4.834, 6.666], [2.793, 5.748, 7.033], [3.972, 4.904, 6.253], [1.731, 2.239, 8.956], [9.006, 8.667, 5.645], [5.097, 10.067, 12.335], [4.123, 8.808, 12.674], [6.05, 4.673, 8.894], [7.839, 9.393, 11.465], [5.438, 9.182, 6.722], [8.047, 7.608, 6.443], [8.058, 1.578, 7.088], [2.944, 2.124, 11.257], [3.279, 7.57, 10.675], [2.16, 9.079, 7.855], [0.265, 2.458, 6.894], [9.608, 6.411, 8.677], [4.755, 3.789, 8.446], [6.965, 3.937, 10.067], [0.216, 8.735, 14.518], [0.308, 10.041, 11.338], [3.973, 8.956, 6.047], [7.883, 5.294, 12.168], [6.451, 1.424, 6.966], [2.009, 0.336, 14.161], [9.461, 1.358, 14.114], [10.213, 9.863, 7.525], [8.792, 6.514, 11.64], [9.929, 6.905, 12.721], [1.187, 9.284, 5.447], [5.453, 6.018, 9.625], [3.489, 0.075, 14.67], [9.506, 5.06, 7.779], [9.447, 6.078, 10.23], [0.546, 7.329, 13.845], [5.422, 9.258, 8.365], [1.712, 4.614, 7.504], [3.032, 2.526, 6.772], [6.487, 8.022, 6.316], [5.645, 2.652, 6.254], [3.822, 6.255, 9.86], [9.346, 2.083, 6.228], [3.34, 6.514, 8.345], [2.411, 8.58, 6.319], [6.914, 4.845, 7.513], [6.697, 9.816, 12.563], [8.411, 7.38, 8.051], [0.224, 9.462, 9.88], [9.323, 9.856, 11.98], [1.521, 2.33, 10.571], [0.404, 7.352, 8.448], [8.251, 6.157, 5.729], [1.647, 2.975, 7.527], [6.047, 0.08, 6.162], [2.754, 8.17, 12.076], [5.942, 1.275, 8.499], [6.999, 3.983, 11.726], [10.173, 9.781, 5.904], [5.908, 10.412, 9.421], [8.738, 3.546, 5.744], [4.957, 0.012, 10.761], [0.667, 8.96, 8.469], [5.514, 3.954, 12.275], [0.482, 1.151, 11.257], [4.628, 0.549, 13.562], [10.453, 3.949, 16.759], [2.062, 4.466, 23.15], [9.06, 4.46, 23.156], [0.311, 0.324, 22.858], [0.316, 7.049, 24.251], [4.037, 6.412, 20.758], [8.756, 1.76, 16.663], [7.314, 5.575, 22.871], [7.648, 7.63, 17.296], [7.314, 0.326, 22.865], [5.565, 5.906, 24.682], [0.295, 3.046, 22.667], [3.812, 1.796, 24.251], [3.976, 1.49, 19.82], [2.061, 0.656, 24.668], [8.098, 3.945, 15.294], [5.559, 3.094, 24.636], [1.974, 9.778, 21.018], [2.071, 8.349, 24.614], [3.83, 8.298, 22.663], [0.307, 1.798, 24.25], [4.445, 2.893, 17.583], [3.821, 7.052, 24.25], [2.615, 6.792, 17.231], [9.066, 8.347, 24.628], [1.833, 3.239, 18.49], [2.067, 5.91, 24.674], [2.054, 3.096, 24.617], [5.566, 9.711, 23.146], [0.453, 6.326, 20.658], [9.062, 0.651, 24.676], [3.815, 0.326, 22.856], [5.571, 8.348, 24.626], [7.286, 5.375, 20.362], [3.972, 8.258, 17.274], [5.565, 4.46, 23.159], [5.724, 3.187, 15.063], [1.015, 2.737, 20.611], [1.8, 4.474, 21.034], [7.148, 8.604, 20.492], [5.557, 0.651, 24.674], [6.96, 9.376, 18.595], [6.009, 6.937, 20.919], [7.31, 1.798, 24.258], [9.904, 3.001, 19.707], [9.062, 9.71, 23.149], [6.685, 0.743, 16.022], [9.069, 5.904, 24.68], [3.82, 3.047, 22.67], [6.952, 4.183, 18.875], [3.818, 5.573, 22.866], [10.35, 2.106, 17.913], [1.17, 1.048, 19.413], [4.079, 7.992, 19.435], [7.873, 7.026, 19.235], [9.053, 3.094, 24.634], [7.308, 3.044, 22.673], [2.064, 9.715, 23.143], [5.6, 9.753, 21.022], [0.312, 5.572, 22.865], [3.774, 9.967, 20.188], [5.749, 7.503, 16.918], [0.101, 9.816, 20.032], [8.882, 9.601, 21.02], [10.191, 4.083, 13.906], [0.129, 7.983, 19.548], [7.714, 2.11, 14.781], [5.442, 4.435, 20.956], [0.31, 8.297, 22.665], [7.318, 7.051, 24.258], [5.459, 2.925, 19.282], [7.32, 8.296, 22.668], [2.208, 6.947, 21.142], [3.612, 3.756, 12.025], [9.909, 2.705, 12.508], [2.897, 4.421, 16.311], [2.039, 7.164, 13.143], [7.839, 2.765, 12.524], [9.156, 5.256, 21.074], [3.688, 1.297, 15.853], [4.063, 3.087, 15.572], [1.614, 9.324, 11.926], [3.716, 5.188, 19.087], [8.637, 6.254, 16.252], [1.101, 1.06, 16.761], [0.314, 0.106, 15.063], [0.806, 5.594, 18.756], [3.411, 10.016, 18.18], [3.748, 9.243, 15.54], [7.66, 0.357, 17.534], [8.41, 9.337, 16.595], [6.719, 1.436, 18.718], [2.845, 1.424, 17.952], [2.332, 5.106, 17.961], [9.688, 4.89, 15.464], [9.363, 0.338, 18.581], [3.211, 3.338, 14.054], [0.467, 6.208, 15.04]]}, "structure_after_r2SCAN": {"cell_angstrom": [10.5, 10.5, 30.0], "elements": "O O O O O O Si Si Si O O O Si O Si Si Si Si O O O O O Si O O O Si O O Si O O O Si O O O Si O O Si O O O O O Si Si O Si O O O O O Si O O Si O Si O Si Si Si O O Si O O O O Hf Hf O Hf Hf O O Hf O O O Hf O O O O O O O Hf O Hf O O O O O Hf Hf O O O Hf Hf Hf O Hf O Hf O O O Hf O Hf O O O O O Hf O O O O O Hf O O Hf O Hf O O O Hf O O Hf Hf O O Sc Sc O O O O O W O O O O Sc O O O W O O Sc W W O O O", "tags": "11001100000011010001100001110101101101101100000100001011100001010101011112222112122221212122212121222122211211112112121221211112221211111111221211111111111111111111111111", "positions_angstrom": [[7.93, 7.91, 11.386], [3.226, 5.195, 10.682], [2.245, 6.961, 6.104], [9.739, 0.756, 5.318], [0.797, 3.647, 11.154], [7.438, 10.103, 10.012], [4.377, 3.445, 6.886], [8.325, 4.834, 6.666], [2.793, 5.748, 7.033], [3.972, 4.904, 6.253], [1.731, 2.239, 8.956], [9.006, 8.667, 5.645], [5.193, 10.198, 12.308], [4.253, 8.924, 12.665], [6.05, 4.673, 8.894], [7.923, 9.512, 11.452], [5.438, 9.182, 6.722], [8.047, 7.608, 6.443], [8.058, 1.578, 7.088], [3.056, 2.199, 11.206], [3.438, 7.74, 10.597], [2.16, 9.079, 7.855], [0.265, 2.458, 6.894], [9.608, 6.411, 8.677], [4.755, 3.789, 8.446], [7.016, 3.993, 10.059], [0.391, 8.942, 14.374], [0.404, 10.146, 11.313], [3.973, 8.956, 6.047], [7.939, 5.424, 12.171], [6.451, 1.424, 6.966], [2.065, 0.651, 14.078], [9.593, 1.567, 14.053], [10.213, 9.863, 7.525], [8.87, 6.628, 11.65], [10.021, 7.022, 12.715], [1.187, 9.284, 5.447], [5.494, 6.05, 9.587], [3.548, 0.388, 14.57], [9.506, 5.06, 7.779], [9.482, 6.127, 10.243], [0.702, 7.51, 13.755], [5.422, 9.258, 8.365], [1.712, 4.614, 7.504], [3.032, 2.526, 6.772], [6.487, 8.022, 6.316], [5.645, 2.652, 6.254], [3.884, 6.362, 9.842], [9.346, 2.083, 6.228], [3.34, 6.514, 8.345], [2.411, 8.58, 6.319], [6.914, 4.845, 7.513], [6.794, 9.974, 12.548], [8.411, 7.38, 8.051], [0.273, 9.483, 9.89], [9.406, 9.99, 11.949], [1.62, 2.395, 10.557], [0.404, 7.352, 8.448], [8.251, 6.157, 5.729], [1.647, 2.975, 7.527], [6.047, 0.08, 6.162], [2.896, 8.334, 11.993], [5.942, 1.275, 8.499], [7.062, 4.119, 11.709], [10.173, 9.781, 5.904], [5.941, 10.415, 9.4], [8.738, 3.546, 5.744], [5.011, 0.072, 10.734], [0.667, 8.96, 8.469], [5.576, 4.117, 12.242], [0.559, 1.256, 11.232], [4.698, 0.759, 13.448], [10.618, 4.237, 16.666], [2.368, 4.816, 22.972], [9.366, 4.809, 22.978], [0.617, 0.674, 22.681], [0.622, 7.399, 24.074], [4.322, 6.744, 20.585], [8.934, 2.088, 16.575], [7.62, 5.924, 22.694], [7.93, 7.972, 17.094], [7.62, 0.675, 22.688], [5.871, 6.255, 24.505], [0.601, 3.396, 22.49], [4.118, 2.146, 24.073], [4.198, 1.863, 19.698], [2.367, 1.006, 24.491], [8.263, 4.224, 15.202], [5.865, 3.444, 24.458], [2.281, 10.121, 20.848], [2.377, 8.699, 24.437], [4.136, 8.648, 22.485], [0.613, 2.147, 24.073], [4.662, 3.216, 17.424], [4.126, 7.401, 24.073], [2.906, 7.143, 17.159], [9.372, 8.696, 24.451], [2.082, 3.576, 18.35], [2.372, 6.259, 24.497], [2.36, 3.446, 24.44], [5.872, 10.061, 22.969], [0.746, 6.682, 20.481], [9.368, 1.001, 24.498], [4.121, 0.675, 22.679], [5.876, 8.697, 24.448], [7.584, 5.697, 20.153], [4.255, 8.616, 17.142], [5.871, 4.81, 22.981], [5.892, 3.448, 14.894], [1.329, 3.081, 20.432], [2.11, 4.828, 20.869], [7.445, 8.915, 20.322], [5.863, 1.001, 24.496], [7.198, 9.688, 18.437], [6.307, 7.254, 20.738], [7.616, 2.147, 24.08], [10.172, 3.304, 19.608], [9.367, 10.06, 22.971], [6.862, 1.005, 15.934], [9.375, 6.254, 24.502], [4.126, 3.396, 22.492], [7.186, 4.519, 18.673], [4.124, 5.923, 22.688], [10.558, 2.43, 17.788], [1.436, 1.379, 19.261], [4.382, 8.338, 19.289], [8.158, 7.35, 19.033], [9.359, 3.444, 24.456], [7.614, 3.394, 22.495], [2.37, 10.065, 22.965], [5.924, 10.096, 20.855], [0.618, 5.922, 22.688], [4.092, 10.324, 20.046], [6.027, 7.897, 16.717], [0.381, 10.158, 19.886], [9.169, 9.917, 20.865], [10.375, 4.29, 13.814], [0.41, 8.34, 19.373], [7.862, 2.388, 14.694], [5.741, 4.766, 20.792], [0.616, 8.646, 22.488], [7.624, 7.401, 24.08], [5.678, 3.284, 19.131], [7.626, 8.645, 22.49], [2.502, 7.3, 20.96], [3.68, 3.861, 11.961], [10.033, 2.872, 12.455], [3.121, 4.789, 16.158], [2.155, 7.311, 13.01], [7.925, 2.92, 12.508], [9.451, 5.606, 20.893], [3.83, 1.608, 15.731], [4.247, 3.393, 15.453], [1.778, 9.514, 11.853], [4.005, 5.497, 18.932], [8.834, 6.578, 16.032], [1.273, 1.321, 16.666], [0.398, 0.3, 15.024], [1.052, 5.932, 18.592], [3.782, 10.39, 18.048], [3.811, 9.56, 15.44], [7.877, 0.678, 17.429], [8.732, 9.702, 16.461], [6.926, 1.765, 18.601], [3.059, 1.738, 17.817], [2.597, 5.451, 17.818], [9.869, 5.142, 15.34], [9.572, 0.676, 18.499], [3.308, 3.56, 13.977], [0.704, 6.424, 14.974]]}, "run_times": ["melt and quench of 2 cells with the learned potential PET-MAD, 64 runs (170 atoms): 4,254 to 5,451 s each on 4 vCPUs (AMD EPYC).", "r²SCAN relaxation, 128 runs (170 atoms): 150 to 1,060 s each on 16 vCPUs (AMD EPYC, Intel Xeon).", "HSE06 single point, 4 runs (170 atoms): 448 to 1,343 s each on 16 vCPUs (AMD EPYC, Intel Xeon)."]}